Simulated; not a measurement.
{"film": "amorphous InGaZnO₄ of low density (5.24 g/cm³)", "defect": "two H in an oxygen vacancy", "series": "Pairs of H in oxygen vacancies in amorphous InGaZnO₄ of low density (5.24 g/cm³), from site to site", "method": "Plane-wave PAW DFT in our DFT code, at the one k-point (¼, ¼, ¼) and at the film's own fixed lattice. r²SCAN found the structures, with the middle of a smooth cutoff at 330 eV in the searches and then at 540 eV. HSE06, DD-PBE0 and HISS are single points at those structures, at 510 eV. DD-PBE0 has 1/ε∞ = 0.307 of exact exchange, by the film's calculated ε∞, and HISS is a double range-separated hybrid. An even number of electrons was relaxed without spin, and then tested for a lower magnetic state in r²SCAN, but in the hybrids only at saddles with a narrow gap. \"HSE06, relaxed\" is no single point, but has each structure converged again in HSE06. At each charge DFT relaxed starting structures about the site, and for a full shell that stayed there a learned potential proposed more. The lowest form at the site was taken, which needn't be the lowest in the cell. Where hops were searched, it then settled, step by step, into any lower minimum that it reaches with its electrons kept, either over less than 0.2 eV or, if that minimum is no hop away, by a way no higher than its lowest hop. Values are for the settled form unless they say otherwise. At charge 0 only forms with both H on metals were searched, and others may lie lower. At +2, which was searched less widely, the pair is H₂, or one H on metal with a hydroxyl near it. A formation energy has the Fermi level at the conduction edge, counts O from ½O₂ and H from ½H₂ at rest, and has Kumagai and Oba's correction for a charge's images. A level (q/q′) is the Fermi level at which those charges tie. Levels are counted from the same method's conduction edge in the perfect cell, with its atoms at rest, so a negative one is in the gap and a positive one in the band. That edge is at Γ, from a 2×2×2 mesh. Electrons that spread over more than a quarter of the atoms are the band's, and give no value. Atoms' shares and charges, lengths and harmonic wavenumbers are r²SCAN's. A free energy adds the ideal gas and three modes for each atom that comes or goes, and no other change in the film's vibrations or edges. To see whether the glass itself had relaxed, each full shell's form was undone, with any missing O put back in the best of up to 25 holes. A form one hop away wasn't, and may include such a gain. It's the end of one of the lowest few hops, and others may end lower. In, Ga and Zn count as bonded to O within 2.65, 2.35 and 2.5 Å, and to H within 2.45, 2.2 and 2.25. A bond to O is broken or made if it passes that by 0.15 Å on both sides. Coordinates are in Å from the O, the vacant site, the H or the middle of two H.", "film's_making": "The film is modelled by 8 cubic, periodic and stoichiometric cells of 168 atoms, with no surface and no hydrogen of their own. A learned potential cooled each from a melt, at 10 K/ps from 1,900 to 700 K, in a swollen box that it then released, which left it less dense, with wider voids. r²SCAN relaxed the cells to zero pressure, though a cube keeps a shear stress of about 1 GPa, and aged them: it put a vacancy (neutral, and +2) or a proton at each O, or a hydride beside each metal atom, relaxed, undid that and relaxed again, and kept any form that was over 0.04 eV lower with no O–O or metal–metal bond. A wider search can still find lower ones. A sputtered or ALD film isn't made so, and its structure may differ.", "known_errors": "At 34 sites r²SCAN's search was repeated with twice the effort and another seed. Of their 60 forms, 49 kept their energy within 0.05 eV. Seven came out lower, by up to 0.4 eV (about 30% of r²SCAN's gap), and four higher, by up to 0.75. Forms in five compositions were relaxed again in cells eight times as large, in r²SCAN at the lower cutoff and with no new search. Some bare vacancies then gave their electrons to the band, and fell by 0.4 to 1.5 eV (30% of r²SCAN's gap or more), so the small cell can hold forms that a film wouldn't. They were all three neutral ones whose filled level lay within 0.3 eV of the conduction edge, three of 13 from there to 0.7, and seven of nine at +1 within 0.6, but none of 13 deeper forms. With electrons kept at the defect, 39 levels moved by 0.05 eV (root mean square; 4% of that gap), and 81 formation energies by 0.06, but 20 others, in which more than five atoms move over 0.5 Å, by 0.18 (15%). At the same structures, 16 r²SCAN levels differed in VASP by 0.04 eV, and 40 formation energies by 0.07 (root mean squares; 3 and 5% of the gap). From each method's conduction edge, 29 levels lay on average 0.57 eV higher in r²SCAN than in the RPA with G₀W₀'s edge, and 0.40 higher in HSE06 (19 and 14% of G₀W₀'s gap). DD-PBE0's and HISS's differed from the RPA's by 2 and 5% of it (root mean squares), though their gaps are 17% wider.", "lab_check": "We found no measured thermodynamic level or formation energy of this defect in an amorphous film, so those and their trends with composition are unchecked. HSE06's gap of amorphous InGaZnO₄ is 21% under measured ones, and DD-PBE0's and HISS's are 8 to 9% over.", "cell": {"atoms": "In24 Ga24 Zn24 O96", "side_Å": 13.34, "film's_density_g/cm³": 5.24}, "site": "cell 8, site 75 (Ga2Zn), an O that was chosen at random, apart from its cell's others", "that_O_in_the_perfect_film": {"its_metals_(and_how_many_O_each_has)": "Ga at 1.81 Å (4 O), Ga at 1.86 Å (4 O), Zn at 2.00 Å (4 O)", "Bader_charge_e": -1.32, "electron's_potential_energy_over_the_mean_at_O_eV": 0.15}, "cell's_gap_eV": {"r²SCAN": 1.46, "HSE06": 2.59, "DD-PBE0": 3.84, "HISS": 3.47, "HSE06, relaxed": 2.65}, "calculated_static_permittivity_in_the_correction": 10.0, "charges": [{"charge": "+2", "starting_structures": "31, of which 1 went to another place or bonding", "hydrogen_is": "one H on metal and a hydroxyl", "hydrogen": [{"nearest_O_Å": 2.707, "its_metals": "Ga at 1.64 Å (3 O), Ga at 1.90 Å (3 O)", "other_H_Å": 2.343, "Bader_charge_e": -0.45}, {"nearest_O_Å": 0.966, "next_O_Å": 2.44, "between_those_O_Å": 3.24, "nearest_O's_metals": "Ga at 1.89 Å (4 O), Zn at 1.97 Å (4 O)", "other_H_Å": 2.343, "Bader_charge_e": 0.6}], "from_the_chosen_site_Å": 1.05, "film's_change": {"furthest_move": "Zn by 2.87 Å", "move_over_0.5_Å": "1 Zn, 7 O and 1 Ga", "bonds_broken": "3 In–O, 1 Ga–O and 3 Zn–O", "bonds_made": "3 In–O, 1 Ga–O and 3 Zn–O"}, "H's_wavenumbers_cm⁻¹": [3732, 1636, 1008, 774, 623, 530], "formation_energy_eV": {"r²SCAN": 2.45, "HSE06": 2.74, "DD-PBE0": 3.77, "HISS": 3.57, "HSE06, relaxed": 2.82}, "of_which_the_images'_correction_in_r²SCAN_eV": 0.47, "to_add_for_a_free_energy_eV": {"note": "Those two gases can't be in equilibrium together. In H₂, water sets a far lower potential for O, which wasn't calculated."}}, {"charge": "+1", "starting_structures": "2, of which 2 gave electrons to the conduction band", "no_form": "r²SCAN found none here, and the hybrids weren't tried."}, {"charge": "0", "starting_structures": "39", "hydrogen_is": "two H on metals", "hydrogen": [{"nearest_O_Å": 2.711, "its_metals": "Ga at 1.64 Å (3 O), Ga at 1.85 Å (3 O)", "other_H_Å": 2.816, "Bader_charge_e": -0.44}, {"nearest_O_Å": 2.571, "its_metals": "In at 1.76 Å (5 O)", "other_H_Å": 2.816, "Bader_charge_e": -0.37}], "from_the_chosen_site_Å": 1.35, "film's_change": {"furthest_move": "Zn by 1.42 Å", "move_over_0.5_Å": "2 Zn, 4 O and 1 In", "bonds_broken": "3 In–O and 2 Zn–O", "bonds_made": "2 In–O, 1 Ga–O and 2 Zn–O"}, "H's_wavenumbers_cm⁻¹": [1681, 1654, 763, 657, 625, 484], "formation_energy_eV": {"r²SCAN": 3.56, "HSE06": 3.48, "DD-PBE0": 3.52, "HISS": 3.71, "HSE06, relaxed": 3.49}, "to_add_for_a_free_energy_eV": {"note": "Those two gases can't be in equilibrium together. In H₂, water sets a far lower potential for O, which wasn't calculated."}}], "level_(+2/0)_from_the_conduction_edge_eV": {"r²SCAN": 0.56, "HSE06": 0.37, "DD-PBE0": -0.13, "HISS": 0.07, "HSE06, relaxed": 0.33}, "stable_charge_at_the_conduction_edge,_before_any_hop": {"r²SCAN": "+2", "HSE06": "+2", "DD-PBE0": "0", "HISS": "+2", "HSE06, relaxed": "+2"}, "those_methods_agree_on_it": false, "formation_energy_of_this_site's_vacancy_with_no_H,_before_any_settling_elsewhere,_by_charge_eV": {"+2": {"r²SCAN": 4.28, "HSE06": 4.6, "DD-PBE0": 5.67, "HISS": 5.54, "HSE06, relaxed": 4.68}, "0": {"r²SCAN": 3.48, "HSE06": 3.37, "DD-PBE0": 3.49, "HISS": 3.82, "HSE06, relaxed": 3.38}}, "energy_of_filling_it_from_H₂,_for_each_H,_with_electrons_at_the_conduction_edge_eV": {"from charge 0 to 0": {"r²SCAN": 0.04, "HSE06": 0.06, "DD-PBE0": 0.01, "HISS": -0.05, "HSE06, relaxed": 0.05}, "from charge +2 to 0": {"r²SCAN": -0.36, "HSE06": -0.56, "DD-PBE0": -1.08, "HISS": -0.91, "HSE06, relaxed": -0.59}}, "note_on_the_runs": "A run of rough relaxations has up to four, with the time of all and the steps of the longest.", "run_times": ["rough r²SCAN relaxations of a search, in our DFT code, 42 runs (168 to 169 atoms): 48 to 938 s each on 8 vCPUs (AMD EPYC, Intel Xeon).", "relaxations with a learned potential, and not DFT, 2 runs (169 atoms): 6 to 7 s each on one shared H100.", "r²SCAN relaxation and single point, in our DFT code, 5 runs (168 to 169 atoms): 249 to 360 s each on 8 vCPUs (AMD EPYC).", "single points in HSE06, DD-PBE0, HISS, with the search for lower states, in our DFT code, 3 runs (168 to 169 atoms): 40 to 51 s each on one H200.", "HSE06 relaxation and single point, in our DFT code, 3 runs (168 to 169 atoms): 22 to 28 s each on one H200.", "r²SCAN force constants by finite differences, in our DFT code, 3 runs (168 to 169 atoms): 313 to 772 s each on 8 vCPUs (AMD EPYC).", "the molecule O₂ in each method, in our DFT code (2 atoms): 46 s on one H200.", "the molecule H₂ in each method, in our DFT code (2 atoms): 47 s on one H200.", "single points in r²SCAN, HSE06, DD-PBE0, HISS, with the search for lower states, in our DFT code (168 atoms): 135 s on one H200.", "single points in HSE06, with the search for lower states, in our DFT code (168 atoms): 37 s on one H200."]}